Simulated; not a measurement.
{"material": "amorphous B₄₅Al₃₂Y₂₃ oxide", "nominal_atomic_percent": {"Al": 12.8, "B": 18.0, "O": 60.0, "Y": 9.2}, "how_its_cells_were_made": "The learned potential PET-MAD-S 1.6 cooled 6 melts of about 100 atoms (starting temperature 3600 to 4300 K) at 99 to 120 K/ps, with its pressure corrected to DFT's, to 45% of their starting temperature, and then to 300 K in a few ps. VASP, in r²SCAN+rVV10 without spin, then relaxed each glass's atoms and volume at 0 K. Springs kept the hot anions from pairing. So fast a quench leaves more disorder than a real glass has, and the composition may really crystallise or unmix.", "cell": "Number 2 of 6. One cell's values scatter about the glass's.", "atoms_in_the_cell": {"Al": 13, "B": 18, "O": 60, "Y": 9}, "structure": {"method": "A learned potential's quench, last relaxed in r²SCAN+rVV10 by our DFT code.", "cubic_cell_side_angstrom": 10.532, "positions_angstrom": {"Al": [[1.47, 6.9, 7.81], [3.13, 9.83, 10.18], [7.68, 5.82, 7.08], [3.63, 0.94, 4.73], [3.51, 7.06, 9.98], [8.48, 5.23, 1.35], [10.42, 6.38, 3.43], [0.97, 0.37, 0.95], [5.8, 7.43, 5.61], [6.52, 0.78, 6.51], [7.77, 7.85, 2.88], [10.38, 4.51, 6.08], [10.52, 8.34, 0.05]], "B": [[2.28, 6.25, 1.76], [3.57, 9.01, 5.27], [6.11, 0.62, 3.74], [5.85, 10.5, 9.18], [8.16, 8.72, 6.24], [5.6, 5.33, 0.39], [0.11, 3.5, 3.56], [4.18, 8.65, 7.56], [9.78, 9.49, 2.42], [1.82, 1.91, 9.57], [8.17, 10.03, 9.87], [9.68, 6.51, 9.37], [5.5, 4.58, 8.55], [3.12, 1.69, 1.98], [1.37, 1.89, 5.87], [6.26, 3.67, 1.71], [5.05, 4.77, 5.29], [0.12, 8.18, 5.85]], "O": [[0.87, 5.48, 7.03], [3.07, 9.87, 4.34], [8.34, 0.71, 10.37], [2.62, 0.5, 1.54], [4.21, 7.89, 4.87], [9.54, 3.86, 0.98], [8.79, 9.3, 3.34], [0.66, 0.87, 5.4], [1.21, 9.59, 10.36], [6.07, 5.59, 5.74], [0.79, 3.06, 6.36], [5.1, 6.63, 0.11], [10.16, 0.27, 2.12], [7.35, 9.81, 6.09], [4.93, 0.04, 10.17], [8.85, 6.32, 8.36], [2.77, 1.97, 5.89], [3.21, 2.79, 1.14], [0.1, 7.47, 4.71], [7.83, 1.87, 6.13], [0.97, 6.01, 2.11], [3.55, 1.91, 3.26], [6.92, 8.12, 1.4], [7.41, 3.94, 2.45], [0.42, 7.11, 9.27], [9.58, 2.65, 3.73], [5.25, 4.65, 1.71], [3.39, 8.42, 0.71], [5.43, 0.89, 5.06], [5.29, 7.94, 7.3], [0.77, 1.81, 10.47], [6.21, 2.54, 0.97], [2.95, 6.21, 8.43], [5.76, 0.84, 8.11], [7.63, 7.48, 6.37], [1.1, 8.21, 6.76], [5.08, 4.44, 9.88], [7.04, 5.37, 0.36], [9.31, 6.49, 0.16], [2.5, 5.88, 0.44], [8.66, 4.66, 6.21], [9.5, 9.01, 6.12], [6.94, 9.64, 9.24], [3.59, 8.65, 8.83], [5.53, 10.32, 2.92], [3.7, 5.01, 5.38], [7.3, 1.31, 3.54], [1.22, 3.33, 2.81], [0.02, 4.74, 4.29], [3.59, 9.44, 6.6], [6.45, 5.49, 8.28], [8.77, 6.32, 2.78], [4.89, 3.64, 7.77], [2.73, 0.93, 9.33], [3.26, 6.39, 2.67], [9.01, 8.95, 9.9], [10.36, 8.43, 1.82], [2.14, 3.19, 9.16], [5.38, 3.74, 4.45], [6.49, 7.66, 3.99]], "Y": [[7.1, 7.38, 9.92], [8.41, 1.97, 1.56], [1.13, 4.01, 0.64], [2.73, 4.18, 7.21], [7.54, 3.48, 4.68], [3.57, 4.21, 3.19], [9.16, 0.55, 4.88], [4.76, 8.3, 2.5], [4.55, 2.29, 9.8]]}}, "density": {"method": "The volume that VASP's r²SCAN+rVV10 gave after the learned potential's quench.", "known_error": "It was 4% from the measured density (root mean square) in 45 oxide glasses and dense films.", "g_per_cm3": 3.28}, "thermal_conductivity": {"method": "Calculated by the harmonic theory of Allen and Feldman, in r²SCAN+rVV10 without spin, by our plane-wave PAW DFT code. That relaxed the cell's atoms again at its volume, to 0.003 eV/Å, and found its force constants by perturbation theory, at 500 eV and Γ. They were interpolated to 4×4×4 wavevectors, with the long-ranged forces of the Born charges. A mode's diffusivity sums its couplings to the others by the heat flux, and we gave that sum's delta function a Gaussian's standard deviation of 1.5 meV, which is four spacings of the lower half of the modes. The modes have Bose–Einstein statistics, and the structure is frozen at every temperature. Anharmonicity, the long free paths of sound waves, any electrons' heat and a film's interfaces are left out.", "known_error": "It usually reads low, and it failed its check on films. For about 55 bulk oxide glasses at room temperature, it gave a median 0.8 of the measured value, and 0.65 to 1.1 for eight in ten. About a quarter of those were measured as diffusivities, which we multiplied by our own heat capacities. For 19 oxide and nitride films the median was 0.8 too, but that range was 0.5 to 1.6, and it predicted the changes between one laboratory's films no better than assuming none. In–Zn and In–Ga–Zn oxides read 0.45 to 0.75, and no oxide of Hf or Zr could be checked. Other temperatures are nearly unchecked, and the cold values can be much lower still, as Si₃N₄'s was at 100 K.", "at_300_k_w_per_m_k": 0.794, "along_x_y_and_z_at_300_k_w_per_m_k": [0.845, 0.777, 0.759], "by_temperature_w_per_m_k": {"100 K": 0.407, "150 K": 0.561, "200 K": 0.666, "250 K": 0.74, "300 K": 0.794, "400 K": 0.865, "500 K": 0.909, "600 K": 0.939}}, "dielectric_response": {"method": "Perturbation theory in r²SCAN+rVV10 by our DFT code, on a shifted 2×2×2 mesh, with the ions' part from the harmonic modes at Γ. One soft mode can dominate that part in a cell.", "known_error": "These weren't themselves checked against measurements. In 356 oxide cells both constants were a median 2% above those of a method in VASP, whose static constant erred by about 25% against measured oxides. That one was 1.6 to 1.8 times too high for five of nine films with much La or Zr, and only 0.4 to 0.6 of the four highest measured constants, those of Nb₂O₅, SrTa₂O₆, LaLuO₃ and a bismuth borate.", "electronic_dielectric_constant": 2.81, "static_dielectric_constant": 8.27, "mean_born_charges_e": {"Al": 2.85, "B": 2.12, "O": -1.79, "Y": 3.6}}, "run_times": ["r²SCAN+rVV10 relaxation, perturbation theory with a field and Allen–Feldman sums in our DFT code (100 atoms): 382 s on 16 vCPUs (AMD EPYC)."]}